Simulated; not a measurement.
{"formula": "YSi2", "space_group": "P6/mmm", "property": "relaxed structure and ground state", "method": {"name": "PBEsol", "program": "VASP 6.6.1", "in_general": "The crystal is relaxed with density functional theory in VASP, a plane-wave PAW code, using PBEsol, a GGA functional, with spin. DFT starts from a learned potential's guess (PET-MAD or PET-OMat) where that lies near the starting structure, and from the starting structure too where the guess goes far. A few collinear magnetic orders are tried wherever a moment survives, and the relaxation keeps the starting symmetry unless such an order lowers it. All this is at 0 K, for perfectly ordered crystals, without zero-point energy, spin–orbit coupling, a Hubbard U or long-range dispersion forces. VASP gives the energies, forces and stresses, and our own optimiser moves the atoms and the cell, with the stress corrected for the finite cutoff.", "caveats": ["The real crystal lacks some of its Si. This is the ideal structure, with none missing."]}, "structure": {"cell": {"a": 4.066, "c": 3.894}, "sites": [["Y", "1a", 0, 0, 0], ["Si", "2d", "1/3", "2/3", 0.5]], "relaxed_in": "PBEsol", "starting_structure": "a calculated one from the Materials Project", "before_relaxation": {"space_group": "P6/mmm", "cell": {"a": 4.075, "c": 3.99}, "sites": [["Y", "1a", 0, 0, 0], ["Si", "2d", "1/3", "2/3", 0.5]]}}, "values": {"volume_Å3_per_atom": 18.58, "density_g_per_cm3": 4.32, "formation_energy_eV_per_atom": -0.621, "band_gap_eV": 0.0, "magnetic_order": "none"}, "notes_on_the_results": {"notes": ["Relaxed YSi₂: space group P6/mmm, 3 atoms in the primitive cell, 18.58 Å³ per atom, 4.32 g/cm³", "Neighbours: Y has 12 Si at 3.05 Å. Si has 3 Si at 2.35 Å and 6 Y at 3.05 Å. The shortest Y–Y distance is 3.89 Å.", "Formation energy: −0.621 eV per atom, from hcp Y (space group P6_3/mmc) and Si (space group Fd-3m).", "Magnetism: no moments. No lower state came from starting with parallel spins.", "Band gap (PBEsol): none, so it is a metal. The density of states at the Fermi level, averaged over about 0.1 eV, is 0.65 per eV per atom."]}, "run_times": {"this_calculation": ["VASP, PBEsol single point, 3 runs (3 atoms, light settings): from 9 s (5×5×5 k-mesh, spin-polarised) to 11 s (8×8×8 k-mesh, spin-polarised) on 16 vCPUs, summing to 29 s.", "The learned potential PET-OMat, finite-difference Hessian to precondition DFT's relaxation, 2 runs (3 atoms): 7 to 9 s each on 4 vCPUs.", "VASP, PBEsol relaxation, 2 runs (3 atoms): 18 s (8×8×8 k-mesh, 3 steps) and 42 s (2,366 k-points, 4 steps) on 16 vCPUs (AMD EPYC).", "VASP, PBEsol single point with band energies (3 atoms, 10×10×10 k-mesh, bands at 188 k-points): 19 s on 16 vCPUs (Intel Xeon).", "Together these used 30 vCPU-minutes."]}}